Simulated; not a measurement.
{"formula": "CsBeSbTe3", "space_group": "P2_1/m", "property": "Bader charges", "method": {"name": "r²SCAN+rVV10, with Bader's analysis of the density", "program": "our DFT code", "known_error": "In our tests on over 100 crystals, our DFT code's and VASP's mean charges of an element differed by 0.01 e in the median, and by about 0.3 e at most, in perchlorates, where our DFT code's match a calculation with all the electrons."}, "notes": ["Sites are numbered by element in the order of the structure's list, and are given only where an element's atoms differ by 0.05 e or more.", "A Bader charge is not an oxidation state: in a salt it's usually smaller, and in an alloy it also counts how the atoms share the space.", "Our own script averages the atoms' charges, and gives any maximum of the density on a bond between two like atoms of a non-metal or metalloid to those atoms.", "The values leave out spin–orbit coupling.", "The remaining notes are on the crystal's structure and ground state.", "The gap in r²SCAN+rVV10 is typically 20 to 30% too narrow, by our tests.", "With spin–orbit coupling a gap in r²SCAN+rVV10 is usually too narrow, so it needn't be nearer the real one than the gap without."], "values": {"mean_charges_e": {"Cs": 0.77, "Be": 1.53, "Sb": 0.72, "Te": -1.01}, "charges_of_unlike_sites_e": {"Te1": -1.44, "Te2": -0.61, "Te3": -0.97}, "mean_basin_volumes_Å3": {"Cs": 39.2, "Be": 3.4, "Sb": 24.6, "Te": 46.5}}, "structure": {"cell": {"a": 10.358, "b": 4.27, "c": 10.518, "beta": 111.38}, "sites": [["Cs", "2e", 0.247, 0.25, 0.2049], ["Be", "2e", 0.6059, 0.25, 0.0766], ["Sb", "2e", 0.1277, 0.25, 0.6662], ["Te", "2e", 0.462, 0.25, 0.8277], ["Te", "2e", 0.831, 0.25, 0.5284], ["Te", "2e", 0.8567, 0.25, 0.1239]], "relaxed_in": "r²SCAN+rVV10", "starting_structure": "a calculated one from the Alexandria database"}, "ground_state": {"method": "r²SCAN+rVV10", "program": "our DFT code", "energy_above_hull_meV_per_atom": 37, "magnetic_order": "none"}, "notes_on_the_results": {"notes": ["The basins leave out 5% of the cell, where the density is under 0.001 electrons per bohr³."]}, "run_times": {"this_property": ["Our DFT code, r²SCAN+rVV10 single point with Bader charges (12 atoms, 100 k-points): 30 s on 16 vCPUs (Intel Xeon)."]}}